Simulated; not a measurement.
{"material": "amorphous Hf₅₄Zr₄₆ oxynitride with 33% N", "nominal_atomic_percent": {"Hf": 19.88, "N": 20.85, "O": 42.34, "Zr": 16.93}, "how_its_cells_were_made": "The learned potential PET-MAD-S 1.6 cooled 6 melts of about 97 atoms (starting temperature 4300 to 4500 K) at 95 to 300 K/ps, with its pressure corrected to DFT's, to 45% of their starting temperature, and then to 300 K in a few ps. VASP, in r²SCAN+rVV10 without spin, then relaxed each glass's atoms and volume at 0 K. Springs kept the hot anions from pairing. So fast a quench leaves more disorder than a real glass has, and the composition may really crystallise or unmix.", "cell": "Number 2 of 6. One cell's values scatter about the glass's.", "atoms_in_the_cell": {"Hf": 19, "N": 20, "O": 42, "Zr": 17}, "structure": {"method": "A learned potential's quench, last relaxed in r²SCAN+rVV10 by our DFT code.", "cubic_cell_side_angstrom": 10.75, "positions_angstrom": {"Hf": [[8.97, 9.95, 1.26], [8.62, 10.06, 5.9], [8.81, 7.6, 3.47], [2.89, 7.11, 4.93], [5.79, 8.38, 4.07], [5.64, 4.89, 3.26], [4.37, 2.24, 9.27], [5.95, 8.97, 0.38], [0.23, 7.07, 1.19], [0.05, 7.43, 6.53], [9.88, 10.72, 8.77], [1.61, 10.06, 10.54], [0.24, 2.12, 1.3], [2.76, 2.4, 4.04], [9.87, 2.61, 6.38], [8.31, 4.77, 1.25], [3.81, 10.22, 2.69], [5.07, 0.52, 5.97], [3.45, 7.25, 1.75]], "N": [[3.03, 3.22, 7.95], [6.66, 9.91, 6.76], [9.58, 3.33, 2.13], [5.66, 4.22, 8.75], [8.64, 3.96, 10.2], [8.54, 1.27, 8.09], [5.17, 10.3, 4.2], [1.05, 3.49, 10.56], [2.48, 8.51, 3.39], [10.03, 0.6, 2.49], [1.02, 3.21, 5.23], [1.45, 3.05, 2.58], [0.15, 3.66, 7.85], [5.0, 8.55, 2.21], [5.67, 1.8, 7.64], [3.47, 5.7, 0.17], [0.45, 0.81, 7.43], [10.22, 8.6, 2.37], [10.59, 9.35, 5.28], [10.26, 9.11, 10.42]], "O": [[9.25, 6.38, 0.14], [9.65, 6.5, 8.13], [3.89, 4.01, 3.0], [4.38, 7.84, 10.68], [9.21, 3.86, 4.75], [1.04, 6.04, 5.15], [6.81, 7.39, 9.71], [7.66, 8.48, 1.71], [7.1, 6.43, 3.85], [0.89, 6.27, 10.2], [4.65, 7.9, 5.72], [0.19, 0.9, 10.27], [9.38, 9.03, 7.66], [1.97, 8.2, 0.64], [6.97, 6.76, 6.94], [9.63, 5.93, 2.55], [4.31, 6.72, 8.37], [4.37, 6.49, 3.53], [6.16, 4.39, 5.19], [4.3, 3.02, 0.4], [3.6, 10.49, 6.9], [4.28, 2.34, 5.4], [3.54, 5.17, 5.89], [2.1, 0.45, 4.51], [1.43, 6.26, 7.77], [6.33, 5.43, 1.25], [1.98, 9.05, 8.85], [1.57, 5.83, 2.2], [7.77, 9.08, 4.39], [4.06, 1.52, 2.69], [6.32, 1.75, 10.16], [8.28, 3.89, 7.1], [1.96, 8.25, 6.31], [2.82, 0.95, 9.69], [5.4, 9.52, 9.1], [7.85, 9.93, 10.13], [1.9, 0.0, 1.69], [8.75, 1.18, 5.17], [7.46, 0.72, 1.89], [9.32, 6.77, 5.29], [6.86, 3.25, 2.54], [4.93, 10.7, 0.87]], "Zr": [[7.45, 3.11, 8.79], [1.36, 2.26, 8.88], [2.56, 7.16, 9.37], [1.72, 10.28, 6.38], [1.76, 4.53, 6.69], [0.2, 4.41, 3.62], [2.67, 4.11, 1.13], [8.81, 7.82, 9.45], [5.67, 1.75, 1.44], [10.39, 4.9, 9.41], [4.83, 3.83, 6.78], [8.52, 1.91, 3.2], [6.71, 0.2, 8.58], [0.7, 9.88, 3.4], [7.84, 5.42, 5.8], [5.6, 8.1, 7.55], [5.35, 5.8, 10.08]]}}, "density": {"method": "The volume that VASP's r²SCAN+rVV10 gave after the learned potential's quench.", "known_error": "It was 4% from the measured density (root mean square) in 45 oxide glasses and dense films.", "g_per_cm3": 7.88}, "thermal_conductivity": {"method": "Calculated by the harmonic theory of Allen and Feldman, in r²SCAN+rVV10 without spin, by our plane-wave PAW DFT code. That relaxed the cell's atoms again at its volume, to 0.003 eV/Å, and found its force constants by perturbation theory, at 500 eV and Γ. They were interpolated to 4×4×4 wavevectors, with the long-ranged forces of the Born charges. A mode's diffusivity sums its couplings to the others by the heat flux, and we gave that sum's delta function a Gaussian's standard deviation of 1.1 meV, which is four spacings of the lower half of the modes. The modes have Bose–Einstein statistics, and the structure is frozen at every temperature. Anharmonicity, the long free paths of sound waves, any electrons' heat and a film's interfaces are left out.", "known_error": "It usually reads low, and it failed its check on films. For about 55 bulk oxide glasses at room temperature, it gave a median 0.8 of the measured value, and 0.65 to 1.1 for eight in ten. About a quarter of those were measured as diffusivities, which we multiplied by our own heat capacities. For 19 oxide and nitride films the median was 0.8 too, but that range was 0.5 to 1.6, and it predicted the changes between one laboratory's films no better than assuming none. In–Zn and In–Ga–Zn oxides read 0.45 to 0.75, and no oxide of Hf or Zr could be checked. Other temperatures are nearly unchecked, and the cold values can be much lower still, as Si₃N₄'s was at 100 K.", "at_300_k_w_per_m_k": 0.887, "along_x_y_and_z_at_300_k_w_per_m_k": [0.91, 0.849, 0.902], "by_temperature_w_per_m_k": {"100 K": 0.436, "150 K": 0.607, "200 K": 0.733, "250 K": 0.823, "300 K": 0.887, "400 K": 0.966, "500 K": 1.01, "600 K": 1.04}}, "dielectric_response": {"method": "Perturbation theory in r²SCAN+rVV10 by our DFT code, on a shifted 2×2×2 mesh, with the ions' part from the harmonic modes at Γ. One soft mode can dominate that part in a cell.", "known_error": "These weren't themselves checked against measurements. In 356 oxide cells both constants were a median 2% above those of a method in VASP, whose static constant erred by about 25% against measured oxides. That one was 1.6 to 1.8 times too high for five of nine films with much La or Zr, and only 0.4 to 0.6 of the four highest measured constants, those of Nb₂O₅, SrTa₂O₆, LaLuO₃ and a bismuth borate.", "electronic_dielectric_constant": 5.7, "static_dielectric_constant": 27.1, "mean_born_charges_e": {"Hf": 4.96, "N": -3.37, "O": -2.73, "Zr": 5.17}}, "notes_on_the_results": {"remarks": ["2 of the 6 melts showed Bragg peaks at first, and ended amorphous only when cooled again, faster."]}, "run_times": ["r²SCAN+rVV10 relaxation, perturbation theory with a field and Allen–Feldman sums in our DFT code (98 atoms): 796 s on 16 vCPUs (Intel Xeon)."]}